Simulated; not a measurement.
{"formula": "BiSCl", "space_group": "Pnma", "property": "refractive index and optical absorption", "method": {"name": "r²SCAN with spin–orbit coupling, by independent particles, with the shift that would give HSE06's gap without the coupling, and without excitons, local fields or phonons", "program": "dft", "known_error": "In our tests it missed 15 measured gaps of compounds of Tl, Pb or Bi by 0.4 eV on average, mostly too low, and eight refractive indices were 4% too high."}, "notes": ["Each transition is smeared by 0.1 eV, which limits how well an onset is placed.", "Local fields would lower the index and the absorption most for light polarised perpendicular to its chains.", "The remaining notes are on the crystal's structure and ground state.", "Without spin–orbit coupling, the gap in r²SCAN+rVV10 of a compound of Pb, Bi or Po can be far wider than the real one, as it is in PbTe and Bi₂Te₃.", "With spin–orbit coupling a gap in r²SCAN+rVV10 is usually too narrow, so it needn't be nearer the real one than the gap without."], "caution": "Some of these results are doubtful; see the notes after them.", "values": {"refractive_index_at_long_wavelengths": 2.77, "electronic_permittivity": 7.65, "refractive_index_at_589_nm": 3.12, "refractive_index_at_589_nm_by_polarisation": {"along a": 2.9, "along b": 3.31, "along c": 3.15}, "birefringence_at_long_wavelengths": 0.272, "birefringence_at_589_nm": 0.414, "abbe_number": null, "onset_of_direct_absorption_at_1_per_μm_eV": 2.29, "onset_above_band_gap_eV": 0.38, "onset_of_direct_absorption_at_10_per_μm_eV": 2.91, "direct_absorption_at_589_nm_per_μm": 0.12, "efficiency_of_an_ideal_solar_cell_0.5_μm_thick_by_direct_absorption_percent": 14.6}, "structure": {"cell": {"a": 7.815, "b": 3.99, "c": 9.898}, "sites": [["Bi", "4c", 0.1394, 0.25, 0.1342], ["S", "4c", 0.3225, 0.25, 0.451], ["Cl", "4c", 0.0175, 0.25, 0.6909]], "relaxed_in": "r²SCAN+rVV10", "starting_structure": "a measured one from the Crystallography Open Database"}, "measured": ["The measured band gap is 1.89 eV, at an unstated temperature, taken here to be of the form with space group Pnma (quoted by Shi et al., Physical Review B, 2016).", "A measured gap includes the effects of vibrations and of spin–orbit coupling, which usually narrow it, and an optical one is lower again by the exciton's binding. Where the gap is indirect, a value that isn't said to be direct or indirect may be the lowest direct gap."], "ground_state": {"method": "r²SCAN+rVV10", "program": "dft", "energy_above_hull_meV_per_atom": 0, "magnetic_order": "none"}, "notes_on_the_results": {"notes": ["Every transition is moved up by 0.40 eV, which without the coupling would make the least direct gap 2.65 eV, as in HSE06. The coupling narrows r²SCAN's least direct gap by 0.65 eV, to 1.59 eV, which the shift makes 1.99 eV. It narrows r²SCAN's band gap by 0.65 eV, and the same change turns the 2.56 eV in HSE06 into 1.91 eV.", "The absorption at 589 nm is rough: near that height above the edge, a sum on this k-mesh without the coupling is up to 40% off the converged absorption. The absorption that is given below without the coupling is the converged one.", "Some polarisation reaches 1 per μm at 2.25 eV, and at 2.37 eV all of them do, a spread of 0.12 eV. By axis, it is first reached at 2.37 eV along a, 2.29 eV along b and 2.25 eV along c.", "Up to 9 eV, the mean ε₂, smoothed, has peaks of 11 at 3.8 eV and 11 at 5.6 eV.", "Light of 589 nm lies above the direct gap, so the index there is the real part of a complex one, which we haven't tested and which can change fast with the wavelength. The mean index rises by 0.3565 from 656 to 486 nm, for an Abbe number of 6.0, which doesn't count, since the crystal absorbs at or near those wavelengths.", "Sunlight (AM1.5G) offers 16.8 mA/cm² above the band gap of 1.91 eV, of which a film 500 nm thick on a mirror, with no reflection at its front, absorbs 9.9 by direct transitions. With only the radiative loss of a perfect absorber with that gap, a film's efficiency would be 14.6%.", "Without the coupling, by the same functional and shift, absorption would reach 1 per μm at 2.93 eV, which is 0.37 eV above its band gap of 2.56 eV; the spread between polarisations would be 0.31 eV; the index at 589 nm would be 2.88; a film's efficiency would be 5.4%."]}, "run_times": {"this_property": ["r²SCAN single point, 2 runs (12 atoms): 6 s (36 k-points) and 9 s (126 k-points) on 4 vCPUs (AMD EPYC).", "r²SCAN single point with band energies (12 atoms, 36 k-points, bands at 68 k-points): 13 s on 16 vCPUs (Intel Xeon).", "r²SCAN single point with band energies (12 atoms, 36 k-points, bands at 21 k-points): 7 s on 4 vCPUs (AMD EPYC).", "HSE06 single point with band energies (12 atoms, 32 k-points, bands at 2 k-points): 17 s on 16 vCPUs (AMD EPYC).", "r²SCAN+SOC single point with band energies (12 atoms, 36 k-points, with a search for the band edges over many further k-points): 13 s on 16 vCPUs (AMD EPYC).", "r²SCAN+SOC single point with independent-particle optics (12 atoms, 72 k-points, 1,944-point k-mesh for the optics, 114 empty bands): 43 min on 16 vCPUs (AMD EPYC).", "r²SCAN single point with independent-particle optics (12 atoms, 72 k-points, 1,944-point k-mesh for the optics, 57 empty bands): 2.4 min on 16 vCPUs (AMD EPYC).", "r²SCAN single point with independent-particle optics (12 atoms, 60 k-points, 57 empty bands): 4.0 min on 4 vCPUs (AMD EPYC).", "Together these used 12 vCPU-hours."]}}